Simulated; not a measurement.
{"formula": "C8H7BrO2", "space_group": "P2_1", "property": "spin–orbit splittings at the band edges", "method": {"name": "r²SCAN with spin–orbit coupling", "program": "dft", "known_error": "In our tests on 11 semiconductors with no atom heavier than tellurium, r²SCAN's split-off energies were typically 5% under the measured ones (in Carrier and Wei, arXiv:cond-mat/0403409), while its gaps are usually too narrow, and its spin splittings have had only one test against measurement (Sakano et al., arXiv:1205.3005)."}, "notes": ["The bands, and so the gap, were made self-consistent with spin–orbit coupling, with no atom moved.", "Coordinates of k are in the reciprocal axes of the conventional cell.", "The remaining notes are on the crystal's structure and ground state.", "In a crystal of molecules, the gap in r²SCAN+rVV10 was typically 35 to 45% narrower than by G₀W₀ in our tests."], "values": {"r²SCAN_gap_without_the_coupling_eV": 3.02, "r²SCAN_gap_with_the_coupling_eV": 3.02, "valence_top_at": "zone-boundary point k = (0.5, 0, −0.5)", "conduction_bottom_at": "zone-boundary point k = (0, 0.5, 0.5)", "valence_spin_splitting_meV": 0, "valence_spin_splitting_coefficient_α_eV_Å": "under 0.05", "conduction_spin_splitting_meV": 0}, "structure": {"cell": {"a": 4.548, "b": 5.292, "c": 15.357, "beta": 94.69}, "sites": [["C", "2a", 0.0186, 0, 0.2589], ["C", "2a", 0.0588, 0.8503, 0.333], ["C", "2a", 0.0931, 0.1247, 0.659], ["C", "2a", 0.1883, 0.4274, 0.8077], ["C", "2a", 0.2979, 0.0537, 0.7264], ["C", "2a", 0.3496, 0.8132, 0.0567], ["C", "2a", 0.3504, 0.2048, 0.8007], ["C", "2a", 0.4194, 0.6301, 0.1307], ["H", "2a", 0.0142, 0.8617, 0.9708], ["H", "2a", 0.0566, 0.0098, 0.6008], ["H", "2a", 0.1431, 0.1722, 0.2525], ["H", "2a", 0.2195, 0.5469, 0.8651], ["H", "2a", 0.2952, 0.9972, 0.0839], ["H", "2a", 0.4224, 0.8807, 0.7211], ["H", "2a", 0.4472, 0.3398, 0.9765], ["O", "2a", 0.1189, 0.7192, -0.0005], ["O", "2a", 0.2885, 0.428, 0.1328], ["Br", "2a", 0.3186, 0.9678, 0.4274]], "relaxed_in": "r²SCAN+rVV10", "starting_structure": "a measured one from the Crystallography Open Database"}, "ground_state": {"method": "r²SCAN+rVV10", "program": "dft", "energy_above_hull_meV_per_atom": 235, "magnetic_order": "none"}, "notes_on_the_results": {"notes": ["Without the coupling, neither edge is a threefold level that lies clear of the other bands, so no split-off energy is given.", "Spins at the valence edge: the band's two branches lie within 1 meV of each other. Near the zone-boundary point k = (0.5, 0, −0.5) they have no splitting that is linear in k, or one with a coefficient under 0.05 eV Å. The fit gives about 0.011, which is too small to be resolved here.", "Spins at the conduction edge: the band's two branches lie within 1 meV of each other. At the zone-boundary point k = (0, 0.5, 0.5) the level is fourfold, or nearly, so no one linear coefficient describes it.", "The remaining notes are on the crystal's structure and ground state.", "Its volume ends 7% smaller than in the measured structure from which it began. The calculation leaves out thermal and zero-point expansion."]}, "run_times": {"this_property": ["r²SCAN single point (36 atoms, 24 k-points): 15 s on 4 vCPUs (AMD EPYC).", "r²SCAN single point (36 atoms, 112 k-points): 15 s on 16 vCPUs (AMD EPYC).", "r²SCAN single point with band energies, 3 runs (36 atoms, 24 k-points): from 10 s (bands at 50 k-points) to 17 s (bands at 49 k-points) on 16 vCPUs (AMD EPYC), summing to 43 s.", "r²SCAN+SOC single point with band energies (36 atoms, 24 k-points, with a search for the band edges over many further k-points): 55 s on 16 vCPUs (AMD EPYC).", "Together these used 31 vCPU-minutes."]}}